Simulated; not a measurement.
{"formula": "La4Se3S", "space_group": "Cmmm", "property": "surface energy and work function", "of": {"face": "(0 1 0)", "terminations": ["La, with 2 Se at 0.09 Å beneath it as cut", "La2SeS, with La at 2.93 Å beneath it as cut"]}, "method": {"name": "r²SCAN+rVV10 on a slab", "program": "dft", "known_error": "In our r²SCAN tests, work functions were 0.2 eV too low on average and up to 0.7 (37 faces of 16 crystals), and five elements' mean surface energies within 21% of measurement; compounds' are untested."}, "notes": ["The surface stress is rough: in our test on one face of a metal, it went from 0.8 to 1.9 N/m with the mesh and the thickness.", "The cut breaks 8.2 La–Se (3.02 to 3.10 Å) and 2.7 La–S (2.93 Å) bonds per nm², for the two new faces together.", "The slab's two sides differ, so its energy and stress are their means, and any pair of numbers is in the order of the terminations.", "The slab is bare and stoichiometric. A learned potential (PET-OMat) chose its cut and starting positions, from which r²SCAN+rVV10 relaxed it, with its middle held. A reconstruction may have been missed, and no other thickness was tried."], "values": {"mean_surface_energy_J_per_m2": 0.75, "work_function_eV": [2.43, 2.15], "mean_tensile_surface_stress_averaged_over_directions_N_per_m": 1.2, "outer_atoms_move_out_from_slab_middle_A": [{"La": -0.27}, {"La": -0.15, "Se": 0.13, "S": 0.11}]}, "structure": {"cell": {"a": 8.543, "b": 12.057, "c": 4.257}, "sites": [["La", "4g", 0.2364, 0, 0], ["La", "4j", 0, 0.2428, 0.5], ["Se", "2c", 0.5, 0, 0.5], ["Se", "4e", 0.25, 0.25, 0], ["S", "2d", 0, 0, 0.5]], "relaxed_in": "r²SCAN+rVV10", "starting_structure": "a calculated one from the Alexandria database", "slab": {"atoms": 24, "thickness_A": 18.1, "surface_cell": {"a": 4.26, "b": 8.54, "gamma": 90.0}}}, "ground_state": {"method": "r²SCAN+rVV10", "program": "dft", "energy_above_hull_meV_per_atom": 3, "magnetic_order": "none"}, "run_times": {"this_property": ["The learned potential PET-OMat, first guess at the structure, which DFT may not use (8 atoms): 10 s on 4 vCPUs (AMD EPYC).", "The learned potential PET-OMat, screening and relaxations of candidate slabs, 3 runs (at most 112 atoms): from 31 s (1 face) to 2.0 min (13 faces) on 16 vCPUs (AMD EPYC), summing to 3.0 min.", "r²SCAN+rVV10 relaxation in a fixed cell, 5 runs (cell with vacuum): from 28 s (32 atoms, 25 k-points, 5 steps) to 3.0 min (32 atoms, 27 k-points, 6 steps) on 16 vCPUs, summing to 6.2 min.", "r²SCAN+rVV10 single point, 10 runs: from 23 s (8 atoms, 1,001 k-points) to 1.8 min (32 atoms, 56 k-points, cell with vacuum) on 16 vCPUs, summing to 8.3 min.", "Together these used 4.7 vCPU-hours.", "These runs were for 5 cuts of its faces together."]}}